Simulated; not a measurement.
{"formula": "Ag2SnSe2S", "space_group": "Cmc2_1", "property": "point defect", "of": {"defect": "N on Se's site"}, "method": {"name": "DD-RSH-CAM supercell at one k-point, with the atoms held where r²SCAN+rVV10 left them after a search in PBEsol, and corrected for its size", "program": "VASP 6.6.1, with our DFT code for the band gap and the permittivities, and pydefect 0.10.1 for the correction", "known_error": "Four deep acceptors' levels were 0.4 to 1.2 eV deeper than measured."}, "notes": ["Those differ slightly, which adds to the error of any difference between the runs, and can by itself fail a check.", "Charges from +1 to −1 were calculated, in a supercell of 48 atoms whose images lie 10.0 Å apart. There, at one mean-value k-point, away from Γ, VASP relaxed nine defect structures with PBEsol, and then, with r²SCAN+rVV10, the best at each charge that the defect held. A relaxation stops, often at its first step in the second functional, once it is predicted to gain under 4 meV more in the first or 8 meV in the second, and that gain is counted. One that runs out of steps may have up to 50 meV left. The size correction (after Kumagai and Oba) uses a static permittivity of 10.4 to 13.2 by axis, from our DFT code's perturbation theory with r²SCAN. That functional gives this crystal a direct gap of only 0.35 eV, so the permittivity is a rough one, from a coarse k-mesh that avoids the points of high symmetry.", "VASP then ran DD-RSH-CAM on three of the defect's structures and on the perfect cell, with the atoms held. Those are the states that were stable in r²SCAN or might become so, and the hybrid hasn't tested any other charge. The valence-band top is the perfect cell's highest level, moved by r²SCAN's step from its k-point to the true top, and the gap of 1.1 eV is DD-RSH-CAM's by our DFT code. These values leave out spin–orbit coupling, which hardly changes the ground state's gap. DD-RSH-CAM's share of exact exchange falls from 100% at short range to 11% at long range, which is the inverse of the crystal's electronic permittivity, and is half way between at 0.4 Å.", "Only the nearest neighbours are listed, so longer bonds may be left out.", "The remaining notes are on the crystal's structure and ground state.", "r²SCAN+rVV10 puts Cu's and Ag's filled d levels too high, so such a compound's gap is typically 0.6 to 1.1 eV too narrow, and can close."], "caution": "Some of these results are doubtful; see the notes after them.", "values": {"host_band_gap_eV": 1.06, "stable_charges": [0, -1], "transition_levels": [{"charges": "0/-1", "above_valence_band_eV": 0.67, "below_conduction_band_eV": 0.4}]}, "structure": {"cell": {"a": 12.493, "b": 7.324, "c": 6.826}, "sites": [["Ag", "8b", 0.1465, 0.1598, 0], ["Sn", "4a", 0, 0.3315, 0.4779], ["Se", "8b", 0.1699, 0.178, 0.3801], ["S", "4a", 0, 0.3517, 0.8466]], "relaxed_in": "r²SCAN+rVV10", "starting_structure": "a calculated one from the Alexandria database"}, "ground_state": {"method": "r²SCAN+rVV10", "program": "our DFT code", "energy_above_hull_meV_per_atom": 39, "magnetic_order": "none"}, "notes_on_the_results": {"notes": ["As the Fermi level rises through the gap, the defect's charge goes from 0 to −1. (0/−1) lies 0.67 eV above the valence-band top and 0.40 eV below the conduction-band bottom. No positive state was found to be stable in the gap (though the crossing (+1/0) lies only 0.38 eV inside the valence band).", "Counting from the valence-band top, the study from r²SCAN+rVV10's energies, in HSE06's gap of 0.8 eV, has (+1/0) at 0.07 eV; (0/−1) at 0.55 eV. That puts (+1/0) 0.74 eV and (0/−1) 0.27 eV below HSE06's conduction-band bottom. Not all of that study's levels are settled.", "At a charge of −1, it has 1 Sn at 1.97 Å and 3 Ag at 2.16 to 2.21 Å, where Se had 1 Sn at 2.49 Å and 3 Ag at 2.61 to 2.71 Å, and lies 0.4 Å off the site, and one Ag atom has moved 0.9 Å towards the defect's site. At a charge of 0, with one unpaired electron and 56% of the atoms' spin on one N, it has 1 Sn at 2.01 Å and 3 Ag at 2.14 to 2.21 Å, where Se had 1 Sn at 2.49 Å and 3 Ag at 2.61 to 2.71 Å, and lies 0.3 Å off the site, and 2 Ag atoms have moved 0.8 to 0.9 Å towards the defect's site."]}, "run_times": {"this_property": ["Our DFT code, r²SCAN DFPT permittivity and Born charges with their ground state (12 atoms, 120 k-points, further k-points of its own for the field's response): 4.3 min on 16 vCPUs (Intel Xeon).", "Our DFT code, RPA@r²SCAN dielectric matrix at one q-point with its ground state (12 atoms, 4 k-points, 1,303 empty bands, 150 eV screening cutoff): 51 s on 16 vCPUs (AMD EPYC).", "Our DFT code, DD-RSH-CAM single point (12 atoms, 60 k-points): 4.7 min on 16 vCPUs (AMD EPYC).", "Our DFT code, DD-RSH-CAM's screened stand-in single point with band energies (12 atoms, 60 k-points, bands at 1 k-point): 6.0 min on 16 vCPUs (AMD EPYC).", "Our DFT code, r²SCAN single point, 2 runs (12 atoms): 26 s (36 k-points) and 39 s (120 k-points) on 4 vCPUs (Intel Xeon).", "Our DFT code, r²SCAN single point with band energies (12 atoms, 72 k-points, bands at 84 k-points): 13 s on 16 vCPUs (AMD EPYC).", "Our DFT code, r²SCAN single point with band energies, 2 runs (12 atoms): 22 s (64 k-points, bands at 4 k-points) and 36 s (72 k-points, bands at 8 k-points) on 4 vCPUs.", "Our DFT code, HSE06 single point with band energies, 2 runs (12 atoms, 60 k-points): 3.0 min (bands at 1 k-point) and 5.2 min (bands at 5 k-points) on 16 vCPUs (AMD EPYC).", "Our DFT code, HSE06 single point (12 atoms, 60 k-points): 1.9 min on 16 vCPUs (AMD EPYC).", "Our DFT code, r²SCAN DFPT permittivity and Born charges with their ground state (12 atoms, 36 k-points): 4.1 min on 16 vCPUs (AMD EPYC).", "Our DFT code, r²SCAN DFPT Γ-point phonons with their ground state (12 atoms, 36 k-points): 16 min on 16 vCPUs (AMD EPYC).", "pydefect, finite-size charge corrections, 16 runs: 2 to 4 s each on 4 vCPUs (Intel Xeon), summing to 43 s.", "Its runs, timed or not, include those on the perfect crystal, and the semilocal search for the defect's structures."]}}